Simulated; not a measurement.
{"step": "MoO(OH)Cl2* + H* → MoOCl2* + H2O*", "face": "Mo₃Si(110)", "about": "Part of a network of reactions for the thermal atomic layer deposition of Mo3Si on itself. The slab was cut from the crystal at rev-vdW-DF2's lattice (a = 4.891 Å), and is 6.7 Å thick, with its lowest 44% of atoms held and Si outermost. In rev-vdW-DF2 it had the lowest surface energy of 15 endings of 5 low-index faces that aren't polar, each in its smallest cell, at chemical potentials midway between those of the film's equilibria with its two neighbouring solids. In rev-vdW-DF2's tests of this slab with Cl, CO and an adatom, a finer k-mesh than the energies' moved an energy of adsorption by up to 0.008 eV (0.5%), a wider cell (where the site was the same) by 0.005 eV (0.3%), and more held layers by 0.05 eV (3.1%), where the percentages are of those energies' mean size.", "method": "Plane-wave PAW DFT in our DFT code. rev-vdW-DF2 made the structures and vibrations, from starts that learned potentials proposed, and r²SCAN+rVV10, optB88-vdW and RPBE are single points on those structures. optB88-vdW is close kin to rev-vdW-DF2, so their agreement shows little, and RPBE has no dispersion, so it binds large fragments too weakly. A star marks what is adsorbed. Each fragment is alone in its cell on a clean face, where a film that grows is crowded and rough. Energies are electronic, with no zero-point energy unless they say so. The slab is Mo48Si24, with its lowest 32 atoms held, in a cell of 1.35 nm² by 22.5 Å, with a dipole correction. Its k-mesh is 2×2 shifted for structures and 3×3 shifted for energies, which are extrapolated from a Gaussian smearing of 0.2 eV. Each energy had a search for lower electronic states. rev-vdW-DF2's also tested for a magnet, and the other methods have spin only where it found one. Wavenumbers are with the slab held still, so by the reduced mass the stretch of a bond to one of its atoms is too low, by up to about half where that atom is much the lighter. Reactants and products are each at their lowest found, and apart, from runs that aren't among those timed here. Atoms count as bonded within 1.22 times the sum of their covalent radii plus 0.1 Å, and hollows of different stacking aren't told apart.", "search": "The learned potential PET-MAD began 36 scans and 80 guesses with the bonds half made, and refined the lowest. Another learned potential climbed from 32 copies of the lowest tops. DFT tried 3 of the lowest paths, and a lower one may exist. Moves between sites and conformers are taken to be faster than the step. One calculator jumped between all these structures, which is the likely cause of any warning on its trajectory's energy.", "known_errors": ["Against 15 barriers of small molecules on Ru, Rh, Ir and NiAl, derived from measurements (three are those of functionals that match molecular beams, one of them RPBE), the mean absolute error was 0.41 eV (46% of the mean size) in rev-vdW-DF2, 0.50 (55%) in r²SCAN+rVV10, 0.35 (39%) in optB88-vdW and 0.16 (18%) in RPBE. On average rev-vdW-DF2 put the 7 from the gas 0.56 eV (77%) too low, the 5 splittings on the surface 0.29 eV (31%) too low and the 3 recombinations 0.28 eV (22%) too high. In rev-vdW-DF2, 29 differences between them of over 0.2 eV (0.87 on average) were 58% off, and 86% had the right sign. So rev-vdW-DF2 missed our pass mark (0.2 eV and 25%, with differences under 50% off and 85% right in sign). RPBE met it. Trends between faces are barely tested. No measured case had a halogen, a precursor or a large ligand, or was on Mo or a silicide.", "In all 26 whole reactions that were checked against tabulated enthalpies (of metal halides, carbonyls and RuO₄), all four methods put the way from the gaseous precursor to the film too far uphill, by a mean 1.6 to 1.9 eV a molecule (47% to 57% of the mean size). Their spread doesn't show this error, and how it's shared among the steps is unknown.", "A random 162 steps were searched again on PET-MAD alone, about three times as hard and from another seed. In rev-vdW-DF2 its top was over 0.1 eV lower (about 14% of a typical barrier) in 24, and that much higher in 11. Only 10 of the lower ones were converged saddles that lead to the products, and those were at most 0.5 eV lower.", "As a test of the program alone, VASP made r²SCAN+rVV10 single points on the same structures for 1099 steps of smaller fragments without spin. Its barriers differed from our DFT code's by a mean 0.004 eV (0.6% of their mean size), and by at most 0.03."], "outcome": "On the lowest proposed path DFT couldn't converge this step's saddle, so the barrier is only an estimate, which may be too high or too low. The top is no stationary point: DFT relaxed it with its reacting coordinates held where PET-MAD's path was highest, and with springs on any other bond within the adsorbate that was about to part. ", "reaction_energy_eV": {"rev-vdW-DF2": 0.28, "r²SCAN+rVV10": 0.35, "optB88-vdW": 0.26, "RPBE": 0.03, "range": "0.32 eV, 139% of their mean size (0.09 eV without RPBE)", "signs": "too near zero to tell"}, "in_rev-vdW-DF2": {"apart": {"MoO(OH)Cl2*": "Mo to 3 Mo and 2 Si; Cl to 1 Mo; O to 1 Si; O to 1 Mo and 1 Si", "H*": "H to 3 Mo", "MoOCl2*": "Mo to 3 Mo and 2 Si; Cl to 1 Mo; O to 1 Mo and 1 Si", "H2O*": "O to 1 Mo"}, "at_the_top": {"bonds_to_the_slab_Å": {"Mo1–Mo(s)": [2.44, 3.13], "Mo1–Si(s)": [2.65, 2.81], "Cl2–Mo(s)": [2.51], "O4–Si(s)": [1.78], "O4–Mo(s)": [2.41], "O6–Si(s)": [1.68], "H7–Si(s)": [1.85], "H7–Mo(s)": [1.86]}, "own_bonds_Å": {"Mo1–Cl2": 2.43, "Mo1–Cl3": 2.26, "O4–H5": 0.99, "Mo1–O6": 1.97}, "bader_charge_e": -2.15, "bader_charges_e": {"Mo1": 1.15, "Cl2": -0.54, "Cl3": -0.51, "O4": -1.3, "H5": 0.54, "O6": -1.3, "H7": -0.18}, "work_function_eV": {"clean": 4.7, "with_it": 4.87}, "d_band_centre_of_the_bonded_atoms_when_clean_eV": -0.28, "largest_move_of_a_slab_atom_Å": 0.14, "wavenumbers_cm-1": "556i 49 63 91 98 136 162 187 202 210 255 277 389 431 473 583 595 755 848 1407 3357", "structure_Å": "Mo1 0.00 0.00 1.67; Cl2 2.40 0.22 1.99; Cl3 -1.55 -1.04 2.95; O4 -4.09 1.65 1.33; H5 -4.77 1.18 1.88; O6 0.21 1.95 1.68; H7 -2.97 2.41 0.80; Mo(s) -0.95 -0.10 -0.57; Mo(s) 2.24 0.20 -0.51; Si(s) 0.68 -2.02 0.10; Si(s) 0.58 2.23 0.06; Mo(s) -4.98 2.79 -0.60; Si(s) -3.27 0.75 0.03; Mo(s) -1.90 2.97 -0.62"}}, "run_times": ["a search for a fragment's poses with the learned potential PET-MAD (78 atoms): 597 s on 16 vCPUs (AMD EPYC).", "a search for a step's saddles with the learned potential PET-MAD (79 atoms): 4,445 s on 16 vCPUs (AMD EPYC).", "rev-vdW-DF2 search for a saddle and its ends in our DFT code, with the learned potential PET-MAD choosing the steps (79 atoms): 8,424 s on 16 vCPUs (AMD EPYC).", "rev-vdW-DF2 relaxation of a slab in our DFT code (72 atoms): 31 s on 16 vCPUs (AMD EPYC).", "rev-vdW-DF2 single point on a slab in our DFT code, with a search for lower electronic states, 3 runs (72 to 79 atoms): 19 to 412 s each on 16 vCPUs (AMD EPYC).", "r²SCAN+rVV10 single point on a slab in our DFT code, with a search for lower electronic states, 2 runs (72 to 79 atoms): 95 to 210 s each on 16 vCPUs (AMD EPYC).", "optB88-vdW single point on a slab in our DFT code, with a search for lower electronic states, 2 runs (72 to 79 atoms): 30 to 73 s each on 16 vCPUs (AMD EPYC).", "RPBE single point on a slab in our DFT code, with a search for lower electronic states, 2 runs (72 to 79 atoms): 39 to 79 s each on 16 vCPUs (AMD EPYC).", "searches for saddles and their ends with a learned potential, and not DFT (79 atoms): 21 s on one shared H100.", "rev-vdW-DF2 force constants of an adsorbate by finite differences in our DFT code, 2 runs (79 atoms): 489 to 555 s each on 16 vCPUs (AMD EPYC)."]}